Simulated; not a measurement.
{"formula": "BaLa2CrN4", "space_group": "Cmcm", "property": "lattice thermal conductivity", "of": {"temperature_K": 300}, "method": {"name": "harmonic phonons by finite displacements in r²SCAN", "program": "Our DFT code for the forces and phonopy 4.13 for the interpolation, with our own scripts for the force constants and sums", "known_error": "In our tests of r²SCAN, 11 of 136 crystals with a measured structure had an imaginary mode, and in 7 crystals whose lowest mode was at 20i to 73i cm⁻¹, VASP's lay within 9 cm⁻¹ of it."}, "notes": ["The electrons are smeared by 0.15 eV, which weakens any anomaly that comes from the Fermi surface.", "The k-points can move a metal's low modes far: in our tests a denser mesh raised one by half in one metal, and made a large imaginary one real in another.", "The spectrum is that of this magnetic state, and weak moments that the real metal lacks could hide an instability.", "Wavevectors q are in the reciprocal axes of the conventional cell. After ≡ comes the shortest equivalent one.", "The remaining notes are on the crystal's structure and ground state.", "r²SCAN can give a metal moments that are too large, or that the real one lacks, and can choose the wrong order."], "caution": "The crystal's structure or ground state is in some doubt; see the notes after the results.", "structure": {"cell": {"a": 3.608, "b": 12.629, "c": 12.374}, "sites": [["Ba", "4c", 0, 0.093, 0.25], ["La", "8f", 0, 0.3687, 0.0414], ["Cr", "4c", 0, 0.8216, 0.25], ["N", "4a", 0, 0, 0], ["N", "4c", 0, 0.3916, 0.25], ["N", "8f", 0, 0.2585, 0.6311]], "relaxed_in": "r²SCAN", "starting_structure": "a calculated one from the Alexandria database"}, "values": {"conductivity_W_per_m_K": null}, "ground_state": {"method": "r²SCAN", "program": "our DFT code", "energy_above_hull_meV_per_atom": 90, "magnetic_order": "antiferromagnetic"}, "notes_on_the_results": {"notes": ["No conductivity was calculated, since the Boltzmann equation needs every phonon to be real.", "There are imaginary modes at 3 of the 6 wavevectors that were calculated. The lowest calculated mode is 41i cm⁻¹ at the zone-boundary point q = (1, 0, 0) ≡ (0, 1, 0). It has 67% of its kinetic energy on Ba and 30% on N, and moves the atoms mostly along c. N moves furthest. So in r²SCAN the crystal would distort at 0 K, but that functional can invent such a mode in a magnetic metal. In our test it gave a stable ferromagnet (hcp Co) a mode of about 250i cm⁻¹ in two codes, where PBEsol has a real one at 266 cm⁻¹.", "The remaining notes are on the crystal's structure and ground state.", "The ground state's bands, in r²SCAN, touch or overlap only slightly, and that functional can close a real gap."]}, "run_times": {"this_property": ["Our DFT code, r²SCAN single point, 104 runs (spin-polarised): from 43 s (32 atoms, 96 k-points) to 9.8 min (32 atoms, 256 k-points) on 16 vCPUs, summing to 5.1 h.", "Our DFT code, r²SCAN single point, 18 runs (64 atoms, 128 k-points, spin-polarised): 3.3 to 14 min each on 32 vCPUs, summing to 2.1 h.", "phonopy, phonon spectrum and thermal properties from given force constants (16 atoms): 2 s on 4 vCPUs (Intel Xeon).", "phonopy, phonon density of states from given force constants (16 atoms): 2 s on 4 vCPUs (Intel Xeon).", "Together these used 150 vCPU-hours."]}}